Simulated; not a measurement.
{"what": "Modifying a surface, as before an etch: added HF, on bare GaAs(110)", "coverage": "1 HF molecule in the cell, which is 0.7 per nm², or 1/6 for each (1×1) cell of the unreconstructed face", "series": "The coverage changes, through 1, 3, 6, 9 and 12 in the cell.", "method": "Plane-wave PAW DFT in our DFT code, with a smooth cutoff centred on 570 eV, a Γ-centred 3×3 mesh, a dipole correction, and Gaussian smearing of 0.02 eV, extrapolated to zero. Slabs and gases were relaxed in r²SCAN+rVV10. RPBE, rev-vdW-DF2 and HSE06 are single points on the r²SCAN+rVV10 structures and lattice, and of those only rev-vdW-DF2 has dispersion. The cell keeps the untreated lattice, so a modified layer can be strained. Energies have no zero-point, thermal or spin–orbit terms, and none is a barrier. Each slab's energy had a search for lower electronic states, spin-polarised ones included (a lighter one in HSE06). Each gas is the lowest of a few shapes, in each functional's own lowest spin, which needn't be the measured ground state.", "starting_surface": "Ga₃₀As₃₀, over 135.3 Å². The slab was cut from the bulk crystal, with 5 atomic layers and a bare, relaxed back. The lowest 2 are held.", "search": "Basin hopping with short anneals, on the learned potentials PET-MAD-XS and PET-MAD-S (1.6), which have no spin, tried 4,393 structures, with the added atoms on the surface, in its bonds and beneath it. The lowest structures on like materials and with other added elements were also tried here, first on a learned potential. The surface's own atoms could move, but none was added or lost. A structure didn't count if a molecule had come off (but for a hydride that hydrogen bonds hold), if two like added atoms had bonded, if one lay among the held atoms, or if it stood over 6 Å above the starting top. DFT calculated 7 of them and relaxed 5, with PET-MAD-S choosing the optimiser's steps. The lowest in this cell needn't be the real surface's form, nor one that it can reach.", "known_errors": "This kind's check against measurements passed for structures, and missed for energies and levels. In r²SCAN+rVV10, 25 bond lengths of adatoms on metals, Si and Ge were off by a mean 1.3% (0.03 Å), and the commonest site was right in all 30 layers, though for I on Ni(100) the lowest structure was a rebuilt one, and not the measured overlayer. It overbound H, O, Cl and I on metals by a mean 12% of the bond to the free atom (0.41 eV in 14 cases, against a mark of 8%), and by 28% in the four with a halogen. On those 14, rev-vdW-DF2 erred by 12% and RPBE by 5%. They take the lowest calculated coverage, which can be below the measured one. In r²SCAN+rVV10, eight changes of a work function, ionisation energy or electron affinity were off by a mean 38% (0.51 eV, against a mark of 25%), and 11 of 12 measured signs were right. The largest error was 87% (2.6 eV), for O on diamond, where the search found a rebuilt layer that the real surface needn't have. No binding energy was checked on a semiconductor. Against nine measured enthalpies of reactions among main-group gases, the bare electronic energies were off by a mean 2% (0.16 eV) in r²SCAN+rVV10, 8% in RPBE, 5% in rev-vdW-DF2 and 2% in HSE06. Against four of tungsten's fluorides, which also lack spin–orbit coupling, r²SCAN+rVV10 overbound by a mean 7% (0.9 eV). Removal energies haven't been checked against measurements, and aren't etch rates. They can jump by several eV between coverages, with how well the hole heals. Of about 1,600 whose remaining atoms another calculation also reached, a fifth were over 10% lower with the rest in its lowest known form. RPBE's removal energies can be far below the others'. In one test each on Si, TiN and HfO₂, relaxing the slabs in RPBE at its own volume raised them by 1, 5 and 19% (up to 0.65 eV), which closed under a fifth of that difference. A second search, twice as hard and from another seed, ended over 0.05 eV a cell above or below the first in 3 of 78 plain overlayers, and in 33 of 76 rebuilt layers. Those 33 differed by a median 3% of the mean reaction energy (0.04 eV), and four by over 10%. On the same structures and one k-point, VASP differed from our DFT code by a mean 0.7% in both 173 reaction energies (0.01 eV) and 100 removal energies (0.03 eV).", "lowest_structure_in_r²SCAN+rVV10": "The added atoms lie on the surface, and break none of its back bonds. Still whole: 0 of the 1 HF.", "reaction_energies_eV (negative is downhill)": [{"reaction": "HF(g) → HF(surface, split or whole)", "mean_from_the_starting_surface": {"r²SCAN+rVV10": -0.96, "RPBE": -0.49, "rev-vdW-DF2": -0.76, "HSE06": -0.7}, "methods_on_its_sign": "they agree"}], "taking_off_an_atom": {"about": "The energy to take one atom of the surface into the gas, alone or with ligands from within 5 Å. PET-MAD-S ranked up to 12 unlike atoms that have enough within that reach, mostly with only their own and the nearest others, and DFT relaxed what the easiest of those left behind. That had no further search, so each value is an upper bound on its reaction's energy in this cell. A lone atom was taken from a modified site. Bonds and moves are net changes, since a like atom can drop into the hole. Only these products were tried.", "from_this_surface": [{"leaves_as": "GaF(g)", "its_unpaired_electrons_in_r²SCAN+rVV10": 0, "energy_eV": {"r²SCAN+rVV10": 2.72, "RPBE": 1.44, "rev-vdW-DF2": 1.9, "HSE06": 2.32}, "methods_on_the_sign": "they agree", "bonds_cut": {"As–Ga": 3}, "net_bonds_gained_by_the_rest": {"As–As": 1}, "its_ligands": "It had 1 of its 1 ligand already.", "atoms_tried": 6, "largest_move_of_the_rest_Å": 1.31}], "from_the_starting_surface": [{"leaves_as": "Ga(g)", "its_unpaired_electrons_in_r²SCAN+rVV10": 1, "energy_eV": {"r²SCAN+rVV10": 5.01, "RPBE": 3.89, "rev-vdW-DF2": 4.36, "HSE06": 4.7}, "methods_on_the_sign": "they agree", "bonds_cut": {"As–Ga": 3}, "net_bonds_gained_by_the_rest": {"As–As": 1}, "atoms_tried": 2, "largest_move_of_the_rest_Å": 1.27}]}, "the_modified_layer": {"about": "All in r²SCAN+rVV10, as means over each group. For the surface's own atoms, two numbers are the values before and after the modification. Bonds are judged by distance. A back bond joins two of the starting surface's atoms, other than H and terminal groups, and counts as broken once it's 25% longer or another atom has gone into it. ICOHP (more negative for a stronger covalent bond, and not a bond energy) and the bond order ICOBI come from our DFT code's own, still provisional projection, and compare only between bonds of the same elements. Bader's charges are left out where their basins are in doubt. Löwdin's depend on the projection, and show only trends.", "added_atoms": [{"atoms": "1 F, bonded to 1 Ga", "height_over_those_Å": 1.4, "Bader_charge_e": -0.75, "Löwdin_charge_e": -0.51, "F–Ga": {"length_Å": 1.775, "ICOHP_eV": -6.49, "ICOBI": 0.65}}, {"atoms": "1 H, bonded to 1 As", "height_over_those_Å": 1.16, "Bader_charge_e": -0.2, "Löwdin_charge_e": 0.05, "H–As": {"length_Å": 1.51, "ICOHP_eV": -6.03, "ICOBI": 0.95}}], "lowest_and_highest_added_atom_over_the_starting_top_Å": [0.81, 1.14], "mean_distance_to_the_nearest_like_added_atom_Å": {"H": 11.3, "F": 11.3}, "the_surface's_atoms": [{"atoms": "1 As, bonded to 1 H of the added atoms", "rise_Å": -0.36, "Bader_charge_e": [-0.63, -0.3], "change_of_Löwdin_charge_e": 0.17, "back_bonds_an_atom": {"before": 3.0, "kept": 3.0}, "kept_back_bonds": {"to": "Ga", "length_Å": [2.435, 2.477], "ICOHP_eV": [-5.25, -4.79], "ICOBI": [0.933, 0.782]}}, {"atoms": "1 Ga, bonded to 1 F of the added atoms", "rise_Å": 0.41, "Bader_charge_e": [0.68, 1.14], "change_of_Löwdin_charge_e": 0.27, "back_bonds_an_atom": {"before": 3.0, "kept": 3.0}, "kept_back_bonds": {"to": "As", "length_Å": [2.416, 2.468], "ICOHP_eV": [-5.45, -4.85], "ICOBI": [0.938, 0.77]}}], "broken_back_bonds_in_the_cell": 0}, "levels_eV": {"about": "The edges are the highest filled and lowest empty levels on the mesh, from the vacuum over the top face. The whole slab's are often states of its untreated back, so the upper half's take only levels with a third or more of their weight above about the starting slab's middle, and can jump by 1 eV or more as a level crosses that share. They are a thin slab's, which may be surface states, and aren't the bulk's ionisation energy or electron affinity.", "edges": {"r²SCAN+rVV10": {"before": {"whole_slab": [-5.17, -4.08], "upper_half": [-5.17, -4.08]}, "after": {"whole_slab": [-5.38, -4.23], "upper_half": [-5.38, -4.23]}}, "HSE06": {"before": {"whole_slab": [-5.33, -3.91], "upper_half": [-5.33, -3.91]}, "after": {"whole_slab": [-5.55, -4.07], "upper_half": [-5.55, -4.07]}}}, "rise_of_the_vacuum_level_over_the_held_atoms'_potential": {"r²SCAN+rVV10": 0.21, "RPBE": 0.21, "rev-vdW-DF2": 0.21, "HSE06": 0.22}}, "other_structures": {"others_that_r²SCAN+rVV10_relaxed_to_within_0.01_to_0.2_eV_a_cell": 0, "some_with_other_sites_or_bonds (which needn't be the next lowest)": [{"r²SCAN+rVV10_energy_above_this_one_eV_a_cell": 0.39, "added_atoms": "1 F bonded to 1 Ga and 1 H; 1 H bonded to 1 F. Broken bonds of the surface's own: 0."}, {"r²SCAN+rVV10_energy_above_this_one_eV_a_cell": 0.42, "added_atoms": "1 F bonded to 2 Ga, with at least one of those over 0.6 Å above it; 1 H bonded to 1 As. Broken bonds of the surface's own: 1."}]}, "structure": {"about": "Relaxed in r²SCAN+rVV10, in Cartesian Å, and without its 36 deepest atoms.", "cell": [[11.98, 0.0, 0.0], [0.0, 11.295, 0.0], [0.0, 0.0, 28.0]], "added": ["F 11.95 10.24 11.60", "H 2.14 2.25 11.27"], "others": ["As 9.97 1.62 10.50", "As 6.02 1.62 10.49", "As 2.00 7.25 10.48", "As 9.97 7.25 10.47", "As 6.00 7.23 10.45", "Ga 11.76 0.02 10.20", "As 1.97 1.30 10.10", "Ga 8.01 0.41 9.83", "Ga 11.98 6.07 9.81", "Ga 3.98 6.07 9.79", "Ga 4.17 0.32 9.78", "Ga 8.00 6.04 9.78", "Ga 9.99 2.75 8.32", "Ga 1.96 8.44 8.32", "Ga 10.00 8.43 8.30", "Ga 6.00 2.79 8.29", "Ga 6.01 8.43 8.29", "As 8.00 9.87 8.24", "As 11.96 4.22 8.24", "As 4.00 4.22 8.23", "As 11.97 9.89 8.23", "As 8.00 4.20 8.23", "As 4.00 9.83 8.20", "Ga 1.99 2.85 8.19"]}, "beyond_DFT": {"method": "The RPA is exact exchange and the random-phase approximation's correlation on PBEsol's orbitals, in our DFT code, as single points without spin on the r²SCAN+rVV10 structures, and rSE adds renormalised single excitations. The slabs have one shifted k-point, or 2×2 where that needed a large correction, and 10 Å or more of vacuum, and the response a cutoff of 200 eV, with our DFT code's own corrections for the mesh and that cutoff. A 2×2 mesh moved three such energies by at most 2%, and six with large corrections by 1 to 22% (about 0.02 eV at most). 400 eV moved three on Si(100) by about 1%. These values haven't been checked against measurements.", "k_mesh": "1×1", "reaction": "HF(g) → HF(surface, split or whole)", "mean_from_the_starting_surface_eV": {"RPA": -0.74, "RPA+rSE": -1.05}}, "second_code": {"method": "r²SCAN+rVV10 single points on the same structures, in our DFT code and in VASP (600 eV), in eV. Both use one k-point, so they compare the codes and aren't converged values.", "HF(g) → HF(surface, split or whole)": {"our DFT code": -0.96, "VASP": -0.93}, "taking off GaF(g)": {"our DFT code": 2.71, "VASP": 2.68}}, "run_times": ["r²SCAN+rVV10 relaxation of the starting surface in our DFT code, with other functionals' single points (60 atoms): 781 s on 16 vCPUs (AMD EPYC).", "r²SCAN+rVV10 relaxations of a gas in our DFT code, with other functionals' single points, 3 runs (1 to 2 atoms): 657 to 1,851 s each on 8 vCPUs (AMD EPYC, Intel Xeon).", "relaxations with the treatment undone, on the learned potential PET-MAD-S (1.6): 48 s on 16 vCPUs (Intel Xeon).", "r²SCAN+rVV10 relaxations of the surfaces that products leave behind, in our DFT code, with other functionals' single points, 2 runs (59 to 60 atoms): 2,350 to 2,454 s each on 16 vCPUs (AMD EPYC, Intel Xeon).", "HSE06 single points in our DFT code, from r²SCAN+rVV10's states (60 atoms): 89 s on one H200.", "basin hopping on the learned potentials PET-MAD-XS and PET-MAD-S (1.6), 2 runs (62 atoms): 620 to 818 s each on 16 vCPUs (AMD EPYC).", "r²SCAN+rVV10 relaxations of a coverage's candidates in our DFT code, with other functionals' single points (62 atoms): 7,311 s on 16 vCPUs (Intel Xeon).", "relaxations with a learned potential, and not DFT, 2 runs (62 atoms): 1 s each on one shared H100.", "HSE06 single points in our DFT code, from r²SCAN+rVV10's states (62 atoms): 6,962 s on 32 vCPUs (AMD EPYC 9755).", "a look for atoms to remove, on the learned potential PET-MAD-S (1.6): 36 s on 16 vCPUs (AMD EPYC 9755).", "single point with r²SCAN+rVV10 in our DFT code, 3 runs (60 to 62 atoms): 83 to 107 s each on 16 vCPUs (AMD EPYC, Intel Xeon).", "the RPA on PBEsol's orbitals, in our DFT code, 2 runs (60 to 62 atoms): 50 to 53 s each on one H100.", "the RPA on PBEsol's orbitals, in our DFT code (2 atoms): 10 s on one H200."]}